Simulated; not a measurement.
{"material": "Ge/ZnSe on GaAs(110)", "family": "junctions between semiconductors of different families", "design": {"substrate": "GaAs", "face": "110", "first": "Ge", "second": "ZnSe"}, "junction": "Ge/ZnSe on GaAs(110)", "substrate": "GaAs", "face": "110", "method": "VASP. Each layer is strained to the substrate's lattice and relaxed in r²SCAN+rVV10. Its band edges are HSE06's, plus the shift that spin–orbit coupling gives the valence edge in r²SCAN. A superlattice of the two, relaxed in r²SCAN, lines them up. An alloy's conduction edge is the centre of its lowest unfolded valley.", "check_against_measurements": {"summary": "Against 14 measured junctions between families, the barrier for holes missed by 0.38 eV on average and by up to 0.75. Ten have germanium or its tin alloy as one side, six of them from one laboratory, and all ten steps came out too large in size. Only two join a III–V to a II–VI, and both came out about 0.2 eV too small. The other two, with silicon and copper chloride, came out 0.6 eV too small, and silicon-rich layers were left out of these rules after that was seen. Ten were measured on (001), where the offset depends on the interface's make-up, and all were calculated on (110). Barriers for electrons missed by 0.34 on average, their changes were no better than predicting none, and the gaps weren't scored.", "properties": {"barrier for holes": {"bar": "missed, with values 0.38 eV off on average against a bar of 0.34, though its error in a change is 0.17 where predicting no change has 0.49", "least_change_taken_as_resolved": "0.65 eV"}}, "failed": {"barrier for electrons": "an error in a change of 0.34 eV, against a bar of 0.17 and 0.33 for predicting no change"}}, "limits": "The atoms are at rest and the interfaces abrupt. Each layer is taken as coherent and uniform, whether or not it could be grown so. This method's gaps are mostly too small, by up to about 0.3 eV in cubic III–V compounds, 0.5 in cubic II–VI ones and 0.9 in ZnO, so it can close a narrow gap that is really open. Real interfaces between families mix and dope each other, which is left out.", "definition": "A barrier is the step in energy that a carrier meets in passing from the first layer into the second, as the mean of the superlattice's two interfaces. For electrons it is the second layer's conduction edge less the first's, and for holes the first layer's valence edge less the second's.", "barriers_eV": {"HSE06": {"electrons": 0.052, "holes": 1.581}, "HSE06 with spin–orbit coupling": {"electrons": 0.052, "holes": 1.554}}, "alignment_as_calculated": "of type I, with both carriers in the first layer, though its smaller barrier is near enough to zero for the method's error to change the type", "first_layer": {"material": "Ge", "cell": "four atoms", "unstrained_a_by_Vegards_law_A": 5.65, "mean_strain_in_plane_percent": 0.02, "strain_along_growth_axis_percent": 0.04, "mean_tensile_stress_in_plane_GPa": -0.0, "mean_bond_lengths_A": {"Ge–Ge": 2.447}, "band_gap_eV": {"HSE06": 0.806, "HSE06 with spin–orbit coupling": 0.711}, "HSE06_valleys_above_conduction_edge_eV": {"L": [0.0, 0.0, -0.0, -0.0], "Γ": [0.08], "Δ": [0.24, 0.24, 0.24], "X": [0.44, 0.44, 0.44]}, "r2SCAN_splitting_of_top_two_valence_bands_eV": 0.002, "structure_before_relaxing": {"cell_A": [[3.996, 0.0, 0.0], [0.0, 5.651, 0.0], [0.0, 0.0, 3.995]], "symbols": ["Ge", "Ge", "Ge", "Ge"], "positions_A": [[0.0, 0.0, 0.999], [0.0, 1.413, 2.996], [1.998, 2.826, 2.996], [1.998, 4.238, 0.999]]}, "structure_after_relaxing": {"cell_A": [[3.996, 0.0, 0.0], [0.0, 5.651, 0.0], [0.0, 0.0, 3.997]], "symbols": ["Ge", "Ge", "Ge", "Ge"], "positions_A": [[0.0, 0.0, 0.999], [-0.0, 1.413, 2.998], [1.998, 2.826, 2.998], [1.998, 4.238, 0.999]]}}, "second_layer": {"material": "ZnSe", "cell": "four atoms", "unstrained_a_by_Vegards_law_A": 5.647, "mean_strain_in_plane_percent": 0.07, "strain_along_growth_axis_percent": -0.04, "mean_tensile_stress_in_plane_GPa": 0.1, "mean_bond_lengths_A": {"Zn–Se": 2.446}, "band_gap_eV": {"HSE06": 2.44, "HSE06 with spin–orbit coupling": 2.318}, "HSE06_valleys_above_conduction_edge_eV": {"Γ": [-0.0], "L": [1.22, 1.22, 1.23, 1.23], "X": [1.39, 1.39, 1.39], "Δ": [1.51, 1.51, 1.51]}, "r2SCAN_splitting_of_top_two_valence_bands_eV": 0.003, "structure_before_relaxing": {"cell_A": [[3.996, 0.0, 0.0], [0.0, 5.651, 0.0], [0.0, 0.0, 3.991]], "symbols": ["Zn", "Se", "Zn", "Se"], "positions_A": [[0.0, 0.0, 0.998], [0.0, 1.413, 2.994], [1.998, 2.826, 2.994], [1.998, 4.238, 0.998]]}, "structure_after_relaxing": {"cell_A": [[3.996, 0.0, 0.0], [0.0, 5.651, 0.0], [0.0, 0.0, 3.991]], "symbols": ["Zn", "Se", "Zn", "Se"], "positions_A": [[0.0, 0.0, 0.998], [0.0, 1.413, 2.994], [1.998, 2.826, 2.994], [1.998, 4.238, 0.998]]}}, "superlattice_before_relaxing": {"cell_A": [[3.996, 0.0, 0.0], [0.0, 5.651, 0.0], [0.0, 0.0, 31.953]], "symbols": ["Ge", "Ge", "Ge", "Ge", "Ge", "Ge", "Ge", "Ge", "Ge", "Ge", "Ge", "Ge", "Ge", "Ge", "Ge", "Ge", "Zn", "Se", "Zn", "Se", "Zn", "Se", "Zn", "Se", "Zn", "Se", "Zn", "Se", "Zn", "Se", "Zn", "Se"], "positions_A": [[0.0, 0.0, 0.999], [0.0, 1.413, 2.998], [1.998, 2.826, 2.998], [1.998, 4.238, 0.999], [0.0, 0.0, 4.996], [0.0, 1.413, 6.994], [1.998, 2.826, 6.994], [1.998, 4.238, 4.996], [0.0, 0.0, 8.993], [0.0, 1.413, 10.991], [1.998, 2.826, 10.991], [1.998, 4.238, 8.993], [0.0, 0.0, 12.99], [0.0, 1.413, 14.988], [1.998, 2.826, 14.988], [1.998, 4.238, 12.99], [0.0, 0.0, 16.985], [0.0, 1.413, 18.981], [1.998, 2.826, 18.981], [1.998, 4.238, 16.985], [0.0, 0.0, 20.977], [0.0, 1.413, 22.972], [1.998, 2.826, 22.972], [1.998, 4.238, 20.977], [0.0, 0.0, 24.968], [0.0, 1.413, 26.964], [1.998, 2.826, 26.964], [1.998, 4.238, 24.968], [0.0, 0.0, 28.959], [0.0, 1.413, 30.955], [1.998, 2.826, 30.955], [1.998, 4.238, 28.959]]}, "superlattice_after_relaxing": {"cell_A": [[3.996, 0.0, 0.0], [0.0, 5.651, 0.0], [0.0, 0.0, 31.953]], "symbols": ["Ge", "Ge", "Ge", "Ge", "Ge", "Ge", "Ge", "Ge", "Ge", "Ge", "Ge", "Ge", "Ge", "Ge", "Ge", "Ge", "Zn", "Se", "Zn", "Se", "Zn", "Se", "Zn", "Se", "Zn", "Se", "Zn", "Se", "Zn", "Se", "Zn", "Se"], "positions_A": [[0.001, 0.029, 1.103], [0.001, 1.587, 2.996], [1.999, 2.998, 3.01], [1.999, 4.285, 0.94], [0.0, 0.151, 4.986], [-0.0, 1.566, 6.984], [1.998, 2.978, 7.008], [1.998, 4.389, 5.014], [-0.0, 0.152, 8.98], [-0.001, 1.564, 10.974], [1.997, 2.976, 11.001], [1.998, 4.391, 9.003], [-0.001, 0.172, 12.977], [-0.001, 1.46, 15.047], [1.997, 2.854, 14.883], [1.997, 4.412, 12.99], [-0.001, -0.022, 16.923], [-0.001, 1.259, 19.021], [1.997, 2.658, 18.987], [1.997, 4.145, 17.01], [-0.001, -0.151, 21.006], [-0.0, 1.268, 22.989], [1.998, 2.677, 22.963], [1.997, 4.092, 20.97], [0.001, -0.149, 24.977], [0.001, 1.266, 26.97], [1.999, 2.674, 26.937], [1.998, 4.093, 24.953], [0.002, -0.168, 28.953], [0.001, 1.319, 30.929], [1.999, 2.803, 31.016], [2.0, 4.085, 28.92]]}, "run_times": ["r²SCAN+rVV10 relaxation of a strained layer in VASP, 2 runs (4 atoms): 47 to 121 s each on 16 vCPUs (AMD EPYC).", "r²SCAN and HSE06 levels of a strained layer in VASP, 2 runs (4 atoms): 163 to 413 s each on 16 vCPUs (AMD EPYC).", "r²SCAN levels of a strained layer, without and with spin–orbit coupling, in VASP, 2 runs (4 atoms): 45 to 51 s each on 16 vCPUs (AMD EPYC).", "r²SCAN relaxation of the superlattice in VASP (32 atoms): 1,188 s on 16 vCPUs (Intel Xeon)."]}